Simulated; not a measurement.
{"formula": "Cs2Yb2AsP", "space_group": "P4mm", "property": "orbital make-up of the electronic states", "method": {"name": "r²SCAN+rVV10, with Löwdin's projections of the states", "program": "our DFT code", "known_error": "In our tests on 61 crystals, our DFT code and VASP agreed within 0.05 eV on a centre and 1 point on a share nine times in ten, but another choice of orbitals often changes a share by 10 to 60% of itself, and typically moves a centre by 0.1 eV, or by 0.3 for an early metal's d and 0.7 for a metal's p."}, "notes": ["Our DFT code projects the states on free atoms' orbitals, made orthogonal by Löwdin's method, and our own script averages over energy, so counts and shares are approximate.", "A shell's centre is the mean energy of the middle 80% of its filled states, over all its element's atoms, and its marks are the means around their 10% and 90% points. Its count includes its share of the bonds, so a formally empty shell has one too.", "Densities of states are of both spins, and are converged to about 5%, except beside narrow peaks and in dips. Those at the Fermi level are averaged over about 0.1 eV, so beside a steep edge they take in its tail.", "The empty d shell of Cs isn't projected on, though those of Ca, Sr and Ba are. So the other atoms' figures take in part of that weight, and can read up to about a fifth higher than they would beside one of those three.", "The rest of the states lies in shells that aren't named, such as most elements' outer s, or in no orbital, as between the atoms. Most metals' empty p shells aren't projected on, so their neighbours' counts and shares take in part of that weight.", "The d shell of Yb is wide enough to take in part of the neighbours' states, so its weight in the filled states and at the Fermi level can be too high.", "These states are calculated without spin–orbit coupling, which would split Cs 5p and Yb 4f.", "The remaining notes are on the crystal's structure and ground state.", "r²SCAN binds trivalent Yb too weakly, by about 0.6 eV for each Yb atom beyond its usual error, and divalent YbCl₂ by 0.4, in our tests against measurement."], "caution": "The crystal's structure or ground state is in some doubt; see the notes after the results.", "values": {"filled_shells": {"Cs 5p": {"electrons_per_atom": 5.9, "centre_eV": -10.97, "lower_mark_eV": -11.5, "upper_mark_eV": -10.5}, "Yb 5d": {"electrons_per_atom": 1.6, "centre_eV": null, "lower_mark_eV": null, "upper_mark_eV": -1.8}, "Yb 4f": {"electrons_per_atom": 13.8, "centre_eV": -0.08, "lower_mark_eV": -0.1, "upper_mark_eV": 0.0}, "As 4s": {"electrons_per_atom": 1.5, "centre_eV": -10.61, "lower_mark_eV": -11.5, "upper_mark_eV": -10.0}, "As 4p": {"electrons_per_atom": 4.2, "centre_eV": -2.52, "lower_mark_eV": -3.6, "upper_mark_eV": -2.2}, "P 3p": {"electrons_per_atom": 4.2, "centre_eV": -2.62, "lower_mark_eV": -3.6, "upper_mark_eV": -2.2}}, "states_at_the_fermi_level_per_eV_per_atom": null, "mean_states_per_eV_per_atom_in_ranges_from_the_fermi_level": {"−1.5 to 0 eV": 3.11, "−0.3 to 0 eV": 15.55, "0 to 0.3 eV": 0.05, "0 to 1.5 eV": 0.63}, "shares_at_the_fermi_level_percent": {"Yb 4f": 98, "Yb 5d": 1, "the rest": 1}, "states_at_the_fermi_level_per_eV_per_atom_of_its_element": null}, "structure": {"cell": {"a": 5.021, "c": 8.169}, "sites": [["Cs", "1a", 0, 0, 0], ["Cs", "1b", 0.5, 0.5, 0.2469], ["Yb", "2c", 0.5, 0, 0.6299], ["As", "1a", 0, 0, 0.4479], ["P", "1b", 0.5, 0.5, 0.7938]], "relaxed_in": "r²SCAN+rVV10", "starting_structure": "a calculated one from the Open Quantum Materials Database"}, "ground_state": {"method": "r²SCAN+rVV10", "program": "our DFT code", "energy_above_hull_meV_per_atom": 42, "magnetic_order": "none"}, "notes_on_the_results": {"notes": ["Part of Yb 5d lies far down, among the s bands, which pull its lower mark down to −10.7 eV, and can pull its centre too, which comes out at −4.30 eV, so neither is given as a value.", "Energies are from the Fermi level, and states are counted down to −12 eV, or −17 for Cs 5p, Yb 5d, As 4s, As 4p and P 3p. A shell may have gaps between its marks, so its centre is a mean and needn't be a level. Weight in a distant band can pull a mark far out, and the centre too.", "No value is given for the states at the Fermi level, since the states vary too steeply with energy there for an average to describe them.", "Within 1.5 eV of the Fermi level the density of states, per eV and atom and averaged over about 0.1 eV, is highest (21.93) at −0.10 eV. It stays above half of that from −0.18 to +0.03 eV. Unaveraged, it is under 0.002, as in a gap or a very light band, from about −1.93 to −0.33 eV.", "The remaining notes are on the crystal's structure and ground state.", "r²SCAN puts ytterbium's filled 4f states too high, which often closes a gap. In that functional the crystal's electrons nearly fill whole bands, so the real one may well be a semiconductor."]}, "run_times": {"this_property": ["Our DFT code, r²SCAN+rVV10 single point with density of states (6 atoms, 245 k-points, 1,352-point k-mesh for the density of states): 34 s on 16 vCPUs (Intel Xeon)."]}}